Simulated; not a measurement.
{"formula": "Rb3Cr2US6", "space_group": "C2/m", "property": "relaxed structure and formation energy", "method": {"name": "r²SCAN", "program": "dft", "known_error": "On compounds of Pa to Cm in our tests, with or without rVV10, it missed over 50 measured formation enthalpies by 0.07 to 0.08 eV per atom and 147 volumes by 2.2% on average. Its competing phases and elements may have used any of our builds. Put on one zero, their energies agreed within 0.13 meV per atom in nine of ten, but about one magnetic run in fifty ended in another state."}, "notes": ["A learned potential took the relaxation's first steps, and DFT finished it. No distortion of lower symmetry was looked for, except any that an order of spins or orbitals brings, so the crystal may be unstable against one.", "The values with spin–orbit coupling rest on a further run, with no atom moved and the spins started along c. All the others leave it out. With Pa to Cm we haven't tested the coupling's effect on the formation energy against measurement, and it can differ much between functionals and between programs.", "The hull is built from a list of measured and predicted phases of these elements, in the same method. Most of those were relaxed by a learned potential and then loosely by DFT, which in a few left the potential's cell as it was.", "In our tests the cohesive energies of 22 transition metals missed by 0.4 eV per atom on average, and a compound carries its elements' errors in proportion.", "In our tests the cohesive energies of Th to Cm missed by up to 1 eV per atom.", "A label such as Rb1 counts that element's sites, in the structure's order.", "The formation energy is relative to bcc Rb, antiferromagnetic bcc Cr, α-U and orthorhombic S₈.", "Our list of phases has no other structure of this formula, so none was compared.", "A partly filled 5f shell has several states in r²SCAN, and a calculation can end in one that is up to 0.1 eV per atom above the lowest, with another gap and another ranking of the magnetic orders.", "The moments on uranium are the spins alone, without the orbital moment, which opposes the spin and is usually as large or larger. The real moments on uranium, and their order, may be quite different, or they may vanish.", "Uranium has no stable isotope, so this crystal is radioactive.", "r²SCAN can give a metal moments that are too large, or that the real one lacks, and can choose the wrong order.", "r²SCAN puts the magnetic metals Cr, Fe and Co too low in energy beside many of their compounds, so this crystal's energy above the hull may be too high."], "caution": "Some of these results are doubtful; see the notes after them.", "structure": {"cell": {"a": 6.615, "b": 11.454, "c": 7.93, "beta": 106.25}, "sites": [["Rb", "2a", 0, 0, 0], ["Rb", "4g", 0, 0.338, 0], ["Cr", "4h", 0, 0.1668, 0.5], ["U", "2d", 0, 0.5, 0.5], ["S", "4i", 0.2023, 0, 0.6796], ["S", "8j", 0.2393, 0.3211, 0.6813]], "relaxed_in": "r²SCAN", "before_relaxation": {"source": "a calculated one from the Alexandria database", "space_group": "C2/m", "cell": {"a": 6.62, "b": 11.458, "c": 7.94, "beta": 106.18}, "sites": [["Rb", "2a", 0, 0, 0], ["Rb", "4g", 0, 0.3353, 0], ["Cr", "4h", 0, 0.1666, 0.5], ["U", "2d", 0, 0.5, 0.5], ["S", "4i", 0.2089, 0, 0.6789], ["S", "8j", 0.2353, 0.3246, 0.6798]]}}, "values": {"formation_energy_eV_per_atom": -1.378, "energy_above_hull_meV_per_atom": 45, "cohesive_energy_eV_per_atom": 4.08, "band_gap_eV": 0.0, "states_at_fermi_level_per_eV_per_atom": 0.11, "unenhanced_sommerfeld_coefficient_mJ_per_K2_per_mol_of_atoms": 0.25, "density_g_per_cm3": 4.55, "volume_Å3_per_atom": 24.03, "magnetic_order": "ferromagnetic", "kind_of_order_is_decided_in_this_method": false, "net_moment_μB_per_formula_unit": 9.0, "formation_energy_with_spin_orbit_eV_per_atom": -1.377, "band_gap_with_spin_orbit_eV": 0.0, "states_at_fermi_level_with_spin_orbit_per_eV_per_atom": 0.14, "dimensions_of_bonding": 3, "is_polar": false, "nearest_neighbours_Å": {"Cr–S": 2.53, "U–S": 2.73, "Rb–S": 3.19}, "neighbours": {"Rb1": "6 S (2 at 3.19 and 4 at 3.33 Å)", "Rb2": "6 S (2 at 3.20, 2 at 3.31 and 2 at 3.34 Å)", "Cr": "6 S (4 at 2.53 and 2 at 2.54 Å) [CrS₆ octahedron, angles 82 to 93°]", "U": "6 S (2 at 2.73 and 4 at 2.74 Å) [US₆ octahedron, angles 83 to 97°]", "S1": "2 Cr at 2.53 Å, 1 U at 2.73 Å and 3 Rb (1 at 3.19 and 2 at 3.31 Å)", "S2": "2 Cr at 2.53 and 2.54 Å, 1 U at 2.74 Å and 3 Rb (1 at 3.20, 1 at 3.33 and 1 at 3.34 Å)"}, "shortest_distances_of_other_pairs_Å": {"Rb–Rb": 3.71, "Cr–U": 3.82, "Cr–Cr": 3.82}, "lowest_mixture_of_other_formulas": [{"formula": "Rb2US3", "space_group": "C2/m", "share_of_atoms": 0.5, "formation_energy_eV_per_atom": -1.717, "structure_is_by_analogy": true}, {"formula": "RbCr3S5", "space_group": "C2/m", "share_of_atoms": 0.25, "formation_energy_eV_per_atom": -1.179, "structure_is_from": "the Materials Project"}, {"formula": "RbCrS2", "space_group": "R-3m", "share_of_atoms": 0.222, "formation_energy_eV_per_atom": -1.215, "structure_is_by_analogy": true}, {"formula": "Cr", "share_of_atoms": 0.028}], "energy_above_that_mixture_meV_per_atom": 45}, "notes_on_the_results": {"notes": ["The states at the Fermi level are averaged over about 0.1 eV. Its bands overlap so little that this average may be what gives it most of them, so they and the Sommerfeld coefficient are only rough.", "Through its 6 S, Cr shares edges with 3 Cr and 3 U. Through its 6 S, U shares edges with 6 Cr. That count leaves out Rb.", "The magnetic order is undecided, since the lowest states are too close to rank with confidence.", "It has no gap, as the valence and conduction bands overlap, by at least 0.08 eV. r²SCAN puts the filled 5f levels of uranium too high and the empty ones too low, which can close a gap, and then makes its magnetic order unreliable.", "With spin–orbit coupling it has no gap, as the valence and conduction bands, of both spins together, overlap by at least 0.10 eV. Without it there is none, as they overlap by at least 0.08 eV. The two overlaps come from different k-points, so a change in them needn't all be the coupling's.", "Its bands, in r²SCAN, touch or overlap only slightly, and that functional can close a real gap."]}, "run_times": {"relaxation_and_ground_state": ["The learned potential PET-OMat, first guess at the structure, which DFT may not use (12 atoms): 8 s on 4 vCPUs (Intel Xeon).", "r²SCAN single point (12 atoms, 32 k-points, spin-polarised): 25 s on 4 vCPUs (Intel Xeon).", "r²SCAN single point, 20 runs (spin-polarised): from 11 s (12 atoms, 180 k-points, light settings) to 2.8 min (48 atoms, 96 k-points) on 16 vCPUs (Intel Xeon), summing to 15 min.", "r²SCAN relaxation (12 atoms, 180 k-points, spin-polarised, 6 steps): 4.9 min on 16 vCPUs (Intel Xeon).", "r²SCAN single point with band energies, 3 runs (12 atoms, 384 k-points, spin-polarised): from 35 s (bands at 10 k-points) to 71 s (bands at 243 k-points) on 16 vCPUs (Intel Xeon), summing to 2.5 min.", "r²SCAN single point with density of states (12 atoms, 63 k-points, 504-point k-mesh for the density of states, spin-polarised): 18 s on 16 vCPUs (AMD EPYC).", "r²SCAN+SOC single point with density of states (12 atoms, 63 k-points, 504-point k-mesh for the density of states): 81 s on 16 vCPUs (Intel Xeon).", "r²SCAN+SOC single point with band energies (12 atoms, 63 k-points, bands at 16 k-points): 52 s on 16 vCPUs (Intel Xeon).", "Together these used 6.6 vCPU-hours."]}}